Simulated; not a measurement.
{"formula": "CsTlF3", "space_group": "Fm-3m", "property": "dielectric response", "method": {"name": "r²SCAN perturbation theory, at 0 K", "program": "dft", "known_error": "In our tests against measurements, in r²SCAN, electronic permittivities of main-group and closed-shell compounds were typically 4% too high (65 crystals)."}, "notes": ["The indices and the reflectance, at normal incidence, hold well below the gap and above the vibrations, and the polarisability is by Clausius and Mossotti's relation.", "Tensors have x along a and y in the plane of a and b, and a Born tensor is that of the atom at its site's listed position, with a row for each direction of the field. An element's sites are numbered in the structure's order.", "The listed frequencies are harmonic, at Γ and transverse, with each degenerate set given once, and a negative one is imaginary. Stability away from Γ wasn't calculated.", "The values leave out spin–orbit coupling.", "The remaining notes are on the crystal's structure and ground state.", "The gap of a halide in r²SCAN is typically 25 to 35% too narrow, by our tests."], "caution": "Some of these results are doubtful; see the notes after them.", "structure": {"cell": {"a": 9.574}, "sites": [["Cs", "8c", 0.25, 0.25, 0.25], ["Tl", "4a", 0, 0, 0], ["Tl", "4b", 0.5, 0.5, 0.5], ["F", "24e", 0.2269, 0, 0]], "relaxed_in": "r²SCAN", "starting_structure": "a calculated one from the Materials Project"}, "values": {"static_permittivity": null, "electronic_permittivity": 2.87, "ionic_permittivity": null, "refractive_index": 1.69, "principal_refractive_indices": [1.695, 1.695, 1.695], "birefringence": 0.0, "reflectance_below_the_gap": 0.066, "electronic_polarisability_Å3_per_formula_unit": 10.1, "static_permittivity_tensor": null, "electronic_permittivity_tensor": [[2.87, 0, 0], [0, 2.87, 0], [0, 0, 2.87]], "born_charges_e": [{"site": "Cs", "mean": 1.31}, {"site": "Tl1", "mean": 3.48}, {"site": "Tl2", "mean": 1.74}, {"site": "F", "mean": -1.31, "tensor": [[-2.18, 0, 0], [0, -0.87, 0], [0, 0, -0.87]]}], "infrared_active_frequencies_cm-1": [41, 74, 135, 372], "permittivity_that_each_adds": null, "other_optical_frequencies_cm-1": [-56, 41, 69, 147, 330, 442], "highest_polar_longitudinal_frequency_cm-1": 428}, "ground_state": {"method": "r²SCAN", "program": "dft", "energy_above_hull_meV_per_atom": 0, "magnetic_order": "none"}, "notes_on_the_results": {"notes": ["The static permittivity is too unsure to count as a result. A vibration at Γ is imaginary, at 56i cm⁻¹, so in r²SCAN the crystal would distort, unless zero-point motion or heat holds it. The ions' response holds only at a minimum. Moving the atoms along the vibration at 56i cm⁻¹ would lower the space group to I4/m, R-3 or C2/m, or further, depending on how its components are combined. As calculated, the static permittivity would be 19.3.", "The lowest optical vibration's kinetic energy is 100% F, and the highest one's 100% F.", "The structure's symmetry forbids piezoelectricity."]}, "run_times": {"this_property": ["r²SCAN DFPT Γ-point phonons, permittivity and Born charges with their ground state (10 atoms, 4×4×4 k-mesh, further k-points of its own for the field's response): 20 s on 16 vCPUs (AMD EPYC)."]}}